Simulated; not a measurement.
{"material": "Mo₂C on InAlP₂(110)", "family": "semiconductors under one contact", "design": {"semiconductor": "InAlP2", "face": "(110)", "contact": "Mo2C"}, "name": "Mo₂C on InAlP₂(110)", "semiconductor": "InAlP2", "semiconductor_face": "(110)", "contact": "Mo2C", "contact_structure": "ζ-Fe₂N type", "contact_space_group": "Pbcn", "spin": "none, so any magnetic order is left out", "terminating_element": null, "segregated_element": null, "method": "Periodic cells of alternating semiconductor and contact, each with two interfaces and its own orientation of the contact, which takes the strain. The learned potential PET-MAD chose each cell's endings and arrangement. Our DFT code then relaxed all but the semiconductor's middle in r²SCAN (PAW, 480 eV). A barrier joins r²SCAN's Fermi level to the bulk's HSE06 band edges through the electrostatic potential in that middle, with spin–orbit coupling in the valence edge. It and the interface energy are means of the cell's two interfaces. The interface energy is against the bulk semiconductor and the strained contact, whose strain energy is the learned potential's, at the chemical potentials given, which are in the middle of any range that is left free, and against the pure element for any added atoms. That with no reservoir has each cell at the potentials that favour it least, of those that the two crystals allow with the difference between the two mixed elements held as given. A relaxation has settled once its forces are under 0.12 eV/Å and the next step promises under 0.03 eV, or once they are under 0.35 eV/Å and two steps have gained under 0.03 eV.", "check_against_measurements": {"summary": "The calculated electron barriers were compared with 84 published values, for cleanly laid metals and a few silicides on 16 semiconductors, and their difference between two semiconductors under one contact was 0.42 eV off (root mean square), or 0.38 eV without two partly finished cases. Diamond, SiC, GaN and ZnO were then set aside, as their barriers had been 0.6 to 1.2 eV off in separate checks of changing the contact, and on the other eleven it was 0.30 eV off, against 0.58 eV for predicting none, with barriers that were 0.16 eV too low on average, and nearly 0.4 eV on ZnS, ZnTe and CdTe. The difference between two contacts on one III–V crystal was worse than predicting none, and so was that between two nitrides or other such compounds on Si or Ge. On Ge, counting a later comparison, six of the seven contacts that were calculated under 0.35 eV measure 0.49 to 0.60. The ordered alloys, InAs, GaSb, AlSb, AlP, BP, BAs, BeTe, CdSe, the polar faces of CdS, compound contacts on any of these but Si and Ge, hole barriers, interface energies and the effect of changing the face are unchecked.", "properties": {"electron barrier": {"bar": "missed, with an error in a change of 0.42 eV, against a bar of 0.40 and 1.50 for predicting no change, once two partly finished cases are counted", "least_change_taken_as_resolved": "0.45 eV"}}, "failed": {"a barrier's change between two contacts on one III–V crystal": "an error in a change of 0.22 eV, against a bar of 0.40 and 0.17 for predicting no change", "a barrier's change between two nitrides or other such compounds on Si or Ge": "an error in a change of 0.36 eV, against a bar of 0.40 and 0.26 for predicting no change"}}, "notes": ["every interface is clean and at 0 K; the search lets the outer 3 to 4 Å of each crystal mix, which for a reactive metal can take up most or all of the contact, as that may be only 11 Å thick", "the search is short and can miss the lowest arrangement, and the barriers have no image lowering or band bending", "the k-mesh is shifted to leave out the zone's centre, so states at a band's very edge aren't sampled; a negative barrier means that the Fermi level lies in the band, and its size is rough", "VASP supplied the band edges' small steps from the k-mesh to the true extrema, and the spin–orbit shift", "the two mixed elements' chemical potentials differ as the energies of formation of InP and AlP do, or as nearly as the contact allows", "InAlP₂ is an ordered crystal, which stands for the alloy with equal parts"], "caution": "Some of these results are doubtful; see the notes after them.", "electron_barrier_eV": 0.83, "hole_barrier_eV": 1.4, "hse06_band_gap_eV": 2.23, "interface_energy_J_per_m2": 1.56, "interface_energy_with_no_reservoir_J_per_m2": 1.81, "values_are": "means over the cells", "cells_without_a_result": 0, "barrier_standard_error_eV": 0.1, "barrier_standard_error_is": "from the 0.14 eV by which such a contact's cells usually scatter", "chemical_potentials_against_the_elements_eV": {"In": -0.36, "Al": -1.1, "P": -0.36, "Mo": -0.13, "C": -0.26}, "cells": [{"contact_face": "(100)", "contact_strains_percent": [2.7, -5.9], "area_angstrom2": 91.3, "formula": "C36Al24In28Mo83P55", "electron_barrier_eV": 0.85, "hole_barrier_eV": 1.38, "interface_energy_J_per_m2": 1.53, "rough_electron_barriers_at_the_semiconductors_upper_and_lower_faces_from_the_field_in_its_middle_eV": [1.01, 0.7], "k_mesh": [6, 2, 1], "largest_force_eV_per_angstrom": 0.077, "relaxation_settled": true, "thickest_mixed_layer_angstrom": 0.0, "contact_atoms": 119, "contact_atoms_over_3.6_angstrom_from_the_semiconductors": 87, "structure_from_the_learned_potential": {"lattice_angstrom": [[0.0, 5.692, 0.0], [-16.047, 0.0, 0.0], [-5.138, -2.5, 42.998]], "species": ["Mo", "Mo", "Mo", "Mo", "Mo", "Mo", "Mo", "Mo", "Mo", "Mo", "Mo", "Mo", "C", "C", "C", "C", "C", "C", "Mo", "Mo", "Mo", "Mo", "Mo", "Mo", "Mo", "Mo", "Mo", "Mo", "Mo", "Mo", "P", "P", "P", "P", "P", "P", "In", "In", "In", "In", "Al", "Al", "Al", "Al", "P", "P", "P", "P", "In", "P", "P", "In", "In", "In", "P", "P", "Al", "P", "Al", "P", "Al", "P", "Al", "P", "In", "In", "In", "In", "P", "P", "P", "P", "Al", "P", "Al", "P", "Al", "P", "Al", "P", "In", "In", "In", "In", "P", "P", "P", "P", "Al", "P", "Al", "P", "Al", "P", "Al", "P", "In", "In", "In", "In", "P", "P", "P", "P", "Al", "P", "Al", "P", "Al", "P", "Al", "P", "P", "In", "P", "P", "P", "In", "In", "In", "P", "P", "P", "Al", "Al", "Al", "Al", "P", "In", "In", "In", "P", "P", "P", "P", "P", "In", "Mo", "Mo", "Mo", "Mo", "Mo", "Mo", "Mo", "Mo", "Mo", "Mo", "Mo", "C", "C", "C", "C", "C", "C", "Mo", "Mo", "Mo", "Mo", "Mo", "Mo", "Mo", "Mo", "Mo", "Mo", "Mo", "Mo", "C", "C", "C", "C", "C", "C", "Mo", "Mo", "Mo", "Mo", "Mo", "Mo", "Mo", "Mo", "Mo", "Mo", "Mo", "Mo", "C", "C", "C", "C", "C", "C", "Mo", "Mo", "Mo", "Mo", "Mo", "Mo", "Mo", "Mo", "Mo", "Mo", "Mo", "Mo", "C", "C", "C", "C", "C", "C", "Mo", "Mo", "Mo", "Mo", "Mo", "Mo", "Mo", "Mo", "Mo", "Mo", "Mo", "Mo", "C", "C", "C", "C", "C", "C"], "cartesian_positions_angstrom": [[-12.088, 3.286, -16.759], [-4.019, 1.895, -16.764], [-6.716, 3.317, -16.747], [-14.764, 1.887, -16.748], [-1.369, 3.3, -16.713], [-9.411, 1.895, -16.715], [-6.737, 0.448, -16.764], [-1.373, 0.429, -16.745], [-14.805, 4.739, -16.715], [-12.093, 0.424, -16.693], [-9.432, 4.788, -16.694], [-4.044, 4.765, -16.698], [-5.814, 1.87, -15.571], [-8.481, 3.34, -15.548], [-13.845, 3.308, -15.506], [-11.114, 1.913, -15.49], [-0.476, 1.864, -15.499], [-3.09, 3.339, -15.484], [-4.916, 3.35, -14.447], [-2.321, 1.692, -14.446], [-12.876, 1.83, -14.42], [-12.958, 4.854, -14.409], [-15.641, 0.342, -14.399], [-4.912, 0.403, -14.369], [-7.614, 1.85, -14.366], [-7.55, 4.719, -14.27], [-10.196, 3.41, -14.264], [-10.24, 0.434, -14.241], [-15.582, 3.274, -14.26], [-2.119, 4.687, -14.121], [-5.762, 4.692, -12.59], [-8.493, 0.418, -12.589], [-3.326, 0.311, -12.574], [-11.527, 4.876, -12.52], [-8.461, 3.282, -12.505], [-0.208, 4.86, -12.408], [-14.39, 1.933, -12.161], [-5.808, 2.073, -12.166], [-1.634, 2.656, -12.03], [-11.222, 2.162, -12.028], [-8.125, 5.882, -10.174], [-3.88, 0.192, -10.129], [-11.935, 5.502, -10.065], [-0.02, 5.576, -10.044], [-14.013, 1.028, -9.91], [-10.18, 1.346, -9.867], [-5.991, 1.274, -9.866], [-1.83, 1.407, -9.854], [-14.045, 2.773, -8.041], [-8.051, 4.48, -8.133], [-3.978, 4.474, -8.12], [-6.019, 2.967, -7.985], [-10.021, 2.916, -7.931], [-2.009, 2.937, -7.89], [-16.018, 4.356, -8.014], [-12.072, 4.335, -8.01], [-12.035, 0.0, -6.018], [-14.041, 1.294, -6.018], [-8.024, 0.0, -6.018], [-10.03, 1.294, -6.018], [-4.012, 0.0, -6.018], [-6.018, 1.294, -6.018], [-16.047, 0.0, -6.018], [-2.006, 1.294, -6.018], [-14.041, 2.846, -4.012], [-10.03, 2.846, -4.012], [-6.018, 2.846, -4.012], [-2.006, 2.846, -4.012], [-12.035, 4.398, -4.012], [-8.024, 4.398, -4.012], [-4.012, 4.398, -4.012], [-16.047, 4.398, -4.012], [-12.035, 0.0, -2.006], [-14.041, 1.294, -2.006], [-8.024, 0.0, -2.006], [-10.03, 1.294, -2.006], [-4.012, 0.0, -2.006], [-6.018, 1.294, -2.006], [-16.047, 0.0, -2.006], [-2.006, 1.294, -2.006], [-14.041, 2.846, 0.0], [-10.03, 2.846, 0.0], [-6.018, 2.846, 0.0], [-2.006, 2.846, 0.0], [-12.035, 4.398, 0.0], [-8.024, 4.398, 0.0], [-4.012, 4.398, 0.0], [-16.047, 4.398, 0.0], [-12.035, 0.0, 2.006], [-14.041, 1.294, 2.006], [-8.024, 0.0, 2.006], [-10.03, 1.294, 2.006], [-4.012, 0.0, 2.006], [-6.018, 1.294, 2.006], [-16.047, 0.0, 2.006], [-2.006, 1.294, 2.006], [-14.041, 2.846, 4.012], [-10.03, 2.846, 4.012], [-6.018, 2.846, 4.012], [-2.006, 2.846, 4.012], [-12.035, 4.398, 4.012], [-8.024, 4.398, 4.012], [-4.012, 4.398, 4.012], [-16.047, 4.398, 4.012], [-12.035, 0.0, 6.018], [-14.041, 1.294, 6.018], [-8.024, 0.0, 6.018], [-10.03, 1.294, 6.018], [-4.012, 0.0, 6.018], [-6.018, 1.294, 6.018], [-16.047, 0.0, 6.018], [-2.006, 1.294, 6.018], [-12.075, 4.364, 8.014], [-10.012, 2.951, 7.899], [-3.959, 4.392, 8.037], [-0.055, 4.381, 8.047], [-8.021, 4.473, 8.1], [-6.018, 2.916, 7.983], [-14.09, 2.846, 8.012], [-2.013, 2.781, 8.084], [-10.099, 1.357, 9.799], [-5.957, 1.192, 9.843], [-14.066, 1.108, 9.875], [-11.95, 5.64, 10.013], [-3.876, 5.724, 10.027], [-0.121, 5.682, 10.063], [-8.08, 5.779, 10.188], [-1.986, 1.454, 10.243], [-11.058, 2.388, 11.873], [-5.503, 2.344, 11.946], [-14.317, 2.247, 12.033], [-8.142, 3.766, 12.307], [-3.834, 5.077, 12.365], [-0.146, 4.98, 12.366], [-11.34, 5.144, 12.451], [-8.264, 0.76, 12.511], [-2.077, 2.002, 13.037], [-1.976, 4.908, 14.016], [-9.93, 3.73, 14.06], [-10.02, 0.765, 14.134], [-7.356, 2.242, 14.16], [-4.576, 3.598, 14.169], [-15.401, 3.577, 14.193], [-7.284, 5.106, 14.205], [-15.484, 0.693, 14.228], [-12.66, 2.206, 14.25], [-12.795, 5.26, 14.297], [-4.741, 0.63, 14.277], [-10.896, 2.288, 15.323], [-13.626, 3.664, 15.359], [-2.88, 3.6, 15.354], [-5.577, 2.205, 15.382], [-8.243, 3.689, 15.389], [-0.223, 2.17, 15.412], [-1.167, 0.731, 16.492], [-9.207, 5.139, 16.511], [-3.847, 5.132, 16.52], [-1.161, 3.592, 16.53], [-11.874, 0.791, 16.545], [-9.187, 2.259, 16.555], [-14.593, 5.078, 16.581], [-6.524, 0.796, 16.583], [-6.467, 3.645, 16.579], [-11.868, 3.641, 16.605], [-3.836, 2.293, 16.621], [-14.507, 2.24, 16.633], [-8.266, 0.816, 17.779], [-13.606, 0.783, 17.798], [-2.898, 0.812, 17.756], [-5.572, 5.085, 17.789], [-10.934, 5.09, 17.779], [-0.278, 5.067, 17.774], [-4.631, 3.618, 18.951], [-9.998, 3.636, 18.959], [-15.352, 3.624, 18.972], [-7.313, 2.259, 18.967], [-12.669, 2.256, 18.976], [-1.968, 2.241, 18.964], [-7.319, 5.109, 19.022], [-12.663, 5.097, 19.02], [-1.978, 5.104, 19.022], [-4.625, 0.777, 19.018], [-9.981, 0.783, 19.011], [-15.352, 0.768, 19.03], [-8.26, 3.651, 20.195], [-13.615, 3.646, 20.205], [-2.902, 3.644, 20.201], [-5.578, 2.232, 20.198], [-10.931, 2.236, 20.197], [-0.238, 2.227, 20.206], [-6.518, 0.777, 21.384], [-11.867, 0.787, 21.395], [-1.173, 0.776, 21.398], [-9.193, 5.097, 21.39], [-14.545, 5.094, 21.405], [-3.837, 5.093, 21.396], [-9.193, 2.25, 21.425], [-14.546, 2.246, 21.44], [-3.84, 2.244, 21.43], [-6.52, 3.624, 21.437], [-11.87, 3.631, 21.438], [-1.167, 3.625, 21.442], [-8.254, 0.802, 22.618], [-13.607, 0.799, 22.633], [-2.908, 0.799, 22.632], [-5.58, 5.074, 22.62], [-10.929, 5.086, 22.626], [-0.236, 5.076, 22.641], [-4.644, 3.627, 23.819], [-9.992, 3.635, 23.812], [-15.341, 3.622, 23.821], [-7.316, 2.254, 23.804], [-12.669, 2.254, 23.81], [-1.969, 2.252, 23.827], [-7.31, 5.104, 23.863], [-12.657, 5.1, 23.868], [-1.972, 5.1, 23.876], [-4.643, 0.772, 23.86], [-9.983, 0.794, 23.857], [-15.34, 0.784, 23.876], [-8.254, 3.649, 25.026], [-13.619, 3.657, 25.046], [-2.915, 3.638, 25.065], [-5.592, 2.216, 25.022], [-10.916, 2.238, 25.045], [-0.237, 2.233, 25.058]]}, "structure_relaxed_in_r2scan": {"lattice_angstrom": [[0.0, 5.692, 0.0], [-16.047, 0.0, 0.0], [-5.089, -2.413, 42.968]], "species": ["Mo", "Mo", "Mo", "Mo", "Mo", "Mo", "Mo", "Mo", "Mo", "Mo", "Mo", "Mo", "C", "C", "C", "C", "C", "C", "Mo", "Mo", "Mo", "Mo", "Mo", "Mo", "Mo", "Mo", "Mo", "Mo", "Mo", "Mo", "P", "P", "P", "P", "P", "P", "In", "In", "In", "In", "Al", "Al", "Al", "Al", "P", "P", "P", "P", "In", "P", "P", "In", "In", "In", "P", "P", "Al", "P", "Al", "P", "Al", "P", "Al", "P", "In", "In", "In", "In", "P", "P", "P", "P", "Al", "P", "Al", "P", "Al", "P", "Al", "P", "In", "In", "In", "In", "P", "P", "P", "P", "Al", "P", "Al", "P", "Al", "P", "Al", "P", "In", "In", "In", "In", "P", "P", "P", "P", "Al", "P", "Al", "P", "Al", "P", "Al", "P", "P", "In", "P", "P", "P", "In", "In", "In", "P", "P", "P", "Al", "Al", "Al", "Al", "P", "In", "In", "In", "P", "P", "P", "P", "P", "In", "Mo", "Mo", "Mo", "Mo", "Mo", "Mo", "Mo", "Mo", "Mo", "Mo", "Mo", "C", "C", "C", "C", "C", "C", "Mo", "Mo", "Mo", "Mo", "Mo", "Mo", "Mo", "Mo", "Mo", "Mo", "Mo", "Mo", "C", "C", "C", "C", "C", "C", "Mo", "Mo", "Mo", "Mo", "Mo", "Mo", "Mo", "Mo", "Mo", "Mo", "Mo", "Mo", "C", "C", "C", "C", "C", "C", "Mo", "Mo", "Mo", "Mo", "Mo", "Mo", "Mo", "Mo", "Mo", "Mo", "Mo", "Mo", "C", "C", "C", "C", "C", "C", "Mo", "Mo", "Mo", "Mo", "Mo", "Mo", "Mo", "Mo", "Mo", "Mo", "Mo", "Mo", "C", "C", "C", "C", "C", "C"], "cartesian_positions_angstrom": [[-12.111, 3.278, -16.774], [-4.042, 1.898, -16.754], [-6.756, 3.302, -16.76], [-14.778, 1.906, -16.739], [-1.418, 3.293, -16.698], [-9.418, 1.908, -16.722], [-6.735, 0.476, -16.774], [-1.374, 0.44, -16.714], [-14.804, 4.748, -16.68], [-12.098, 0.43, -16.673], [-9.434, 4.781, -16.691], [-4.067, 4.742, -16.714], [-5.839, 1.888, -15.556], [-8.479, 3.351, -15.522], [-13.843, 3.306, -15.474], [-11.104, 1.928, -15.486], [-0.498, 1.885, -15.483], [-3.106, 3.346, -15.461], [-4.928, 3.355, -14.447], [-2.364, 1.722, -14.406], [-12.827, 1.915, -14.364], [-13.004, 4.925, -14.454], [-15.642, 0.333, -14.438], [-4.906, 0.414, -14.408], [-7.64, 1.859, -14.341], [-7.512, 4.708, -14.258], [-10.181, 3.386, -14.26], [-10.246, 0.409, -14.234], [-15.579, 3.225, -14.246], [-2.07, 4.673, -14.127], [-5.715, 4.715, -12.562], [-8.491, 0.391, -12.586], [-3.308, 0.275, -12.582], [-11.568, 4.878, -12.514], [-8.45, 3.318, -12.489], [-0.132, 4.819, -12.402], [-14.401, 1.826, -12.176], [-5.789, 2.093, -12.158], [-1.679, 2.694, -12.005], [-11.216, 2.156, -12.011], [-8.133, 5.896, -10.176], [-3.885, 0.164, -10.156], [-11.958, 5.512, -10.03], [-0.037, 5.564, -10.033], [-14.032, 1.007, -9.891], [-10.202, 1.346, -9.856], [-5.986, 1.258, -9.872], [-1.85, 1.399, -9.867], [-14.06, 2.769, -8.045], [-8.046, 4.492, -8.132], [-3.976, 4.475, -8.121], [-6.015, 2.962, -8.009], [-10.014, 2.924, -7.932], [-2.019, 2.922, -7.9], [-16.032, 4.349, -8.0], [-12.08, 4.324, -7.993], [-12.035, 0.0, -6.018], [-14.041, 1.294, -6.018], [-8.024, 0.0, -6.018], [-10.03, 1.294, -6.018], [-4.012, 0.0, -6.018], [-6.018, 1.294, -6.018], [-16.047, 0.0, -6.018], [-2.006, 1.294, -6.018], [-14.041, 2.846, -4.012], [-10.03, 2.846, -4.012], [-6.018, 2.846, -4.012], [-2.006, 2.846, -4.012], [-12.035, 4.398, -4.012], [-8.024, 4.398, -4.012], [-4.012, 4.398, -4.012], [-16.047, 4.398, -4.012], [-12.035, 0.0, -2.006], [-14.041, 1.294, -2.006], [-8.024, 0.0, -2.006], [-10.03, 1.294, -2.006], [-4.012, 0.0, -2.006], [-6.018, 1.294, -2.006], [-16.047, 0.0, -2.006], [-2.006, 1.294, -2.006], [-14.041, 2.846, 0.0], [-10.03, 2.846, 0.0], [-6.018, 2.846, 0.0], [-2.006, 2.846, 0.0], [-12.035, 4.398, 0.0], [-8.024, 4.398, 0.0], [-4.012, 4.398, 0.0], [-16.047, 4.398, 0.0], [-12.035, 0.0, 2.006], [-14.041, 1.294, 2.006], [-8.024, 0.0, 2.006], [-10.03, 1.294, 2.006], [-4.012, 0.0, 2.006], [-6.018, 1.294, 2.006], [-16.047, 0.0, 2.006], [-2.006, 1.294, 2.006], [-14.041, 2.846, 4.012], [-10.03, 2.846, 4.012], [-6.018, 2.846, 4.012], [-2.006, 2.846, 4.012], [-12.035, 4.398, 4.012], [-8.024, 4.398, 4.012], [-4.012, 4.398, 4.012], [-16.047, 4.398, 4.012], [-12.035, 0.0, 6.018], [-14.041, 1.294, 6.018], [-8.024, 0.0, 6.018], [-10.03, 1.294, 6.018], [-4.012, 0.0, 6.018], [-6.018, 1.294, 6.018], [-16.047, 0.0, 6.018], [-2.006, 1.294, 6.018], [-12.087, 4.336, 8.021], [-10.027, 2.917, 7.934], [-3.973, 4.385, 8.021], [-0.053, 4.376, 8.032], [-8.034, 4.448, 8.099], [-6.029, 2.907, 7.989], [-14.095, 2.821, 8.032], [-2.018, 2.792, 8.074], [-10.125, 1.198, 9.76], [-5.959, 1.185, 9.838], [-14.079, 1.095, 9.895], [-12.032, 5.549, 10.065], [-3.872, 5.743, 9.984], [-0.157, 5.719, 10.017], [-8.049, 5.724, 10.218], [-2.012, 1.497, 10.238], [-10.838, 2.261, 11.852], [-5.424, 2.338, 11.938], [-14.331, 2.121, 12.113], [-7.942, 3.936, 12.276], [-3.872, 5.117, 12.321], [-0.184, 5.016, 12.311], [-11.562, 4.893, 12.606], [-8.274, 0.773, 12.537], [-2.049, 2.134, 13.027], [-2.01, 5.04, 14.045], [-9.728, 3.744, 14.031], [-10.019, 0.764, 14.203], [-7.29, 2.327, 14.109], [-4.473, 3.648, 14.163], [-15.44, 3.7, 14.174], [-7.282, 5.231, 14.328], [-15.661, 0.773, 14.21], [-12.459, 2.727, 14.048], [-13.051, 5.702, 14.334], [-4.645, 0.73, 14.256], [-10.823, 2.44, 15.282], [-13.616, 3.849, 15.271], [-2.831, 3.663, 15.37], [-5.515, 2.291, 15.35], [-8.165, 3.713, 15.43], [-0.213, 2.317, 15.403], [-1.138, 0.875, 16.548], [-9.158, 5.23, 16.49], [-3.798, 5.219, 16.517], [-1.162, 3.7, 16.567], [-11.843, 0.934, 16.459], [-9.175, 2.368, 16.579], [-14.547, 5.18, 16.59], [-6.452, 0.874, 16.572], [-6.423, 3.692, 16.618], [-11.871, 3.74, 16.602], [-3.801, 2.36, 16.645], [-14.462, 2.328, 16.528], [-8.226, 0.888, 17.757], [-13.579, 0.918, 17.771], [-2.877, 0.877, 17.782], [-5.525, 5.151, 17.786], [-10.926, 5.212, 17.734], [-0.242, 5.181, 17.772], [-4.61, 3.698, 18.964], [-9.992, 3.739, 18.941], [-15.323, 3.727, 18.97], [-7.296, 2.342, 18.962], [-12.652, 2.36, 18.929], [-1.963, 2.328, 18.988], [-7.286, 5.196, 19.009], [-12.645, 5.203, 18.98], [-1.939, 5.182, 19.038], [-4.614, 0.844, 19.04], [-9.945, 0.877, 18.99], [-15.32, 0.874, 19.014], [-8.234, 3.731, 20.187], [-13.588, 3.747, 20.184], [-2.884, 3.725, 20.213], [-5.554, 2.32, 20.203], [-10.908, 2.335, 20.163], [-0.213, 2.338, 20.203], [-6.501, 0.868, 21.388], [-11.838, 0.898, 21.379], [-1.153, 0.886, 21.403], [-9.178, 5.174, 21.374], [-14.533, 5.189, 21.394], [-3.823, 5.169, 21.407], [-9.184, 2.33, 21.402], [-14.523, 2.351, 21.421], [-3.823, 2.332, 21.44], [-6.494, 3.717, 21.428], [-11.842, 3.734, 21.41], [-1.153, 3.73, 21.435], [-8.24, 0.889, 22.598], [-13.582, 0.893, 22.596], [-2.895, 0.878, 22.634], [-5.571, 5.166, 22.628], [-10.91, 5.181, 22.602], [-0.21, 5.178, 22.627], [-4.622, 3.72, 23.838], [-9.976, 3.734, 23.815], [-15.314, 3.723, 23.803], [-7.281, 2.328, 23.806], [-12.64, 2.33, 23.803], [-1.946, 2.343, 23.816], [-7.318, 5.188, 23.845], [-12.653, 5.175, 23.825], [-1.952, 5.187, 23.878], [-4.637, 0.862, 23.86], [-9.968, 0.882, 23.822], [-15.313, 0.876, 23.848], [-8.225, 3.72, 25.021], [-13.592, 3.733, 25.022], [-2.886, 3.727, 25.061], [-5.562, 2.303, 25.041], [-10.889, 2.323, 25.028], [-0.202, 2.329, 25.048]]}}, {"contact_face": "(001)", "contact_strains_percent": [6.2, -5.9], "area_angstrom2": 114.2, "formula": "C40Al30In34Mo96P69", "electron_barrier_eV": 0.8, "hole_barrier_eV": 1.43, "interface_energy_J_per_m2": 1.6, "rough_electron_barriers_at_the_semiconductors_upper_and_lower_faces_from_the_field_in_its_middle_eV": [0.86, 0.75], "k_mesh": [6, 2, 1], "largest_force_eV_per_angstrom": 0.105, "relaxation_settled": true, "thickest_mixed_layer_angstrom": 0.0, "contact_atoms": 136, "contact_atoms_over_3.6_angstrom_from_the_semiconductors": 90, "structure_from_the_learned_potential": {"lattice_angstrom": [[0.0, 5.692, 0.0], [-20.059, 0.0, 0.0], [6.832, 2.8, 41.63]], "species": ["Mo", "Mo", "Mo", "Mo", "Mo", "Mo", "Mo", "Mo", "C", "C", "C", "C", "C", "C", "C", "C", "Mo", "Mo", "Mo", "Mo", "Mo", "Mo", "Mo", "Mo", "Mo", "Mo", "Mo", "Mo", "Mo", "Mo", "Mo", "Mo", "P", "P", "P", "P", "In", "P", "In", "P", "P", "In", "In", "P", "P", "Al", "Al", "Al", "Al", "Al", "P", "P", "P", "In", "In", "In", "In", "In", "P", "P", "P", "P", "P", "Al", "P", "Al", "P", "Al", "P", "Al", "P", "Al", "P", "In", "In", "In", "In", "In", "P", "P", "P", "P", "P", "Al", "P", "Al", "P", "Al", "P", "Al", "P", "Al", "P", "In", "In", "In", "In", "In", "P", "P", "P", "P", "P", "Al", "P", "Al", "P", "Al", "P", "Al", "P", "Al", "P", "In", "In", "In", "In", "In", "P", "P", "P", "P", "P", "Al", "P", "Al", "P", "Al", "P", "Al", "P", "Al", "P", "P", "P", "P", "P", "P", "In", "In", "In", "In", "In", "Al", "P", "Al", "P", "P", "P", "Al", "Al", "Al", "P", "In", "In", "P", "In", "P", "P", "In", "In", "P", "P", "P", "P", "Mo", "Mo", "Mo", "Mo", "Mo", "Mo", "Mo", "Mo", "Mo", "Mo", "Mo", "Mo", "Mo", "Mo", "Mo", "Mo", "C", "C", "C", "C", "C", "C", "C", "C", "Mo", "Mo", "Mo", "Mo", "Mo", "Mo", "Mo", "Mo", "Mo", "Mo", "Mo", "Mo", "Mo", "Mo", "Mo", "Mo", "C", "C", "C", "C", "C", "C", "C", "C", "Mo", "Mo", "Mo", "Mo", "Mo", "Mo", "Mo", "Mo", "Mo", "Mo", "Mo", "Mo", "Mo", "Mo", "Mo", "Mo", "C", "C", "C", "C", "C", "C", "C", "C", "Mo", "Mo", "Mo", "Mo", "Mo", "Mo", "Mo", "Mo", "Mo", "Mo", "Mo", "Mo", "Mo", "Mo", "Mo", "Mo", "C", "C", "C", "C", "C", "C", "C", "C", "Mo", "Mo", "Mo", "Mo", "Mo", "Mo", "Mo", "Mo"], "cartesian_positions_angstrom": [[-0.635, 1.997, -16.494], [-10.637, 4.769, -16.442], [-0.595, 4.85, -16.456], [-15.707, 1.962, -16.463], [-10.656, 1.93, -16.443], [-15.669, 4.833, -16.423], [-5.668, 2.017, -16.393], [-5.662, 4.861, -16.365], [-11.886, 0.465, -15.541], [-4.363, 3.476, -15.518], [-14.463, 3.415, -15.522], [-1.833, 0.512, -15.516], [-19.408, 3.499, -15.519], [-6.897, 0.592, -15.427], [-16.96, 0.45, -15.486], [-9.47, 3.353, -15.431], [-3.186, 1.909, -14.874], [-13.105, 1.976, -14.88], [-18.244, 1.931, -14.885], [-8.167, 4.801, -14.641], [-8.259, 1.933, -14.563], [-13.223, 4.84, -14.566], [-3.023, 4.763, -14.53], [-18.185, 4.827, -14.322], [-10.604, 0.407, -13.895], [-0.64, 3.418, -13.915], [-0.533, 0.715, -13.906], [-15.656, 0.596, -13.869], [-15.696, 3.28, -13.847], [-5.561, 0.593, -13.805], [-10.848, 3.231, -13.802], [-5.567, 3.536, -13.8], [-7.224, 4.928, -12.428], [-14.378, 4.77, -12.383], [-4.096, 4.85, -12.338], [-11.867, 4.819, -12.318], [-2.834, 2.36, -12.265], [-9.63, 1.907, -12.25], [-18.152, 2.247, -12.258], [-19.837, 4.824, -12.24], [-16.793, 4.84, -12.256], [-13.476, 2.122, -12.223], [-6.999, 2.235, -11.913], [-9.919, 1.142, -10.151], [-2.07, 1.315, -10.054], [-4.047, 5.685, -10.063], [-7.874, 5.536, -10.054], [0.006, 5.765, -10.045], [-11.999, 5.621, -10.029], [-16.113, 5.718, -10.05], [-14.004, 1.238, -9.926], [-18.079, 1.395, -9.908], [-6.037, 1.286, -9.824], [-9.992, 2.741, -8.109], [-2.036, 2.842, -8.027], [-14.02, 2.877, -8.011], [-6.012, 2.903, -7.932], [-18.079, 2.95, -7.942], [-0.054, 4.44, -8.055], [-4.011, 4.414, -8.041], [-11.965, 4.344, -8.032], [-16.035, 4.421, -8.045], [-8.055, 4.346, -8.02], [-16.047, 0.0, -6.018], [-18.053, 1.294, -6.018], [-12.035, 0.0, -6.018], [-14.041, 1.294, -6.018], [-8.024, 0.0, -6.018], [-10.03, 1.294, -6.018], [-4.012, 0.0, -6.018], [-6.018, 1.294, -6.018], [-20.059, 0.0, -6.018], [-2.006, 1.294, -6.018], [-18.053, 2.846, -4.012], [-14.041, 2.846, -4.012], [-10.03, 2.846, -4.012], [-6.018, 2.846, -4.012], [-2.006, 2.846, -4.012], [-16.047, 4.398, -4.012], [-12.035, 4.398, -4.012], [-8.024, 4.398, -4.012], [-4.012, 4.398, -4.012], [-20.059, 4.398, -4.012], [-16.047, 0.0, -2.006], [-18.053, 1.294, -2.006], [-12.035, 0.0, -2.006], [-14.041, 1.294, -2.006], [-8.024, 0.0, -2.006], [-10.03, 1.294, -2.006], [-4.012, 0.0, -2.006], [-6.018, 1.294, -2.006], [-20.059, 0.0, -2.006], [-2.006, 1.294, -2.006], [-18.053, 2.846, 0.0], [-14.041, 2.846, 0.0], [-10.03, 2.846, 0.0], [-6.018, 2.846, 0.0], [-2.006, 2.846, 0.0], [-16.047, 4.398, 0.0], [-12.035, 4.398, 0.0], [-8.024, 4.398, 0.0], [-4.012, 4.398, 0.0], [-20.059, 4.398, 0.0], [-16.047, 0.0, 2.006], [-18.053, 1.294, 2.006], [-12.035, 0.0, 2.006], [-14.041, 1.294, 2.006], [-8.024, 0.0, 2.006], [-10.03, 1.294, 2.006], [-4.012, 0.0, 2.006], [-6.018, 1.294, 2.006], [-20.059, 0.0, 2.006], [-2.006, 1.294, 2.006], [-18.053, 2.846, 4.012], [-14.041, 2.846, 4.012], [-10.03, 2.846, 4.012], [-6.018, 2.846, 4.012], [-2.006, 2.846, 4.012], [-16.047, 4.398, 4.012], [-12.035, 4.398, 4.012], [-8.024, 4.398, 4.012], [-4.012, 4.398, 4.012], [-20.059, 4.398, 4.012], [-16.047, 0.0, 6.018], [-18.053, 1.294, 6.018], [-12.035, 0.0, 6.018], [-14.041, 1.294, 6.018], [-8.024, 0.0, 6.018], [-10.03, 1.294, 6.018], [-4.012, 0.0, 6.018], [-6.018, 1.294, 6.018], [-20.059, 0.0, 6.018], [-2.006, 1.294, 6.018], [-4.059, 4.249, 7.828], [-20.052, 4.354, 8.032], [-16.053, 4.414, 8.081], [-11.999, 4.428, 8.078], [-8.065, 4.44, 8.076], [-14.023, 2.911, 7.99], [-1.99, 2.833, 8.001], [-6.134, 2.855, 8.015], [-18.038, 2.829, 8.044], [-10.026, 2.821, 8.061], [-4.157, 5.612, 9.666], [-2.103, 1.118, 9.836], [-0.035, 5.616, 10.041], [-14.025, 1.343, 9.971], [-18.08, 1.226, 10.012], [-6.037, 1.349, 10.047], [-12.052, 5.706, 10.119], [-15.985, 5.661, 10.145], [-7.996, 5.675, 10.14], [-9.984, 1.285, 10.102], [-5.055, 4.498, 11.888], [-2.706, 1.96, 12.084], [-5.377, 1.794, 12.249], [-9.396, 2.442, 12.314], [-12.254, 4.748, 12.351], [-15.19, 4.776, 12.362], [-13.97, 2.147, 12.346], [-18.56, 2.055, 12.36], [-19.989, 4.784, 12.424], [-7.86, 4.84, 12.447], [-17.685, 4.777, 12.522], [-2.595, 4.757, 12.692], [-6.561, 3.176, 13.899], [-16.361, 3.283, 13.961], [-1.142, 3.302, 13.962], [-16.348, 0.571, 13.972], [-6.354, 0.374, 13.974], [-11.309, 0.472, 14.026], [-11.505, 3.214, 14.028], [-1.154, 0.534, 14.033], [-13.886, 4.82, 14.488], [-8.959, 4.805, 14.654], [-18.832, 4.782, 14.752], [-3.816, 4.718, 14.777], [-3.911, 1.873, 14.82], [-8.838, 1.931, 14.946], [-13.806, 1.949, 14.996], [-18.83, 1.927, 15.046], [-5.188, 3.316, 15.547], [-15.074, 3.444, 15.62], [-12.597, 0.413, 15.623], [-2.554, 0.504, 15.608], [-7.632, 0.415, 15.633], [-10.168, 3.36, 15.636], [-17.541, 0.477, 15.686], [-0.049, 3.399, 15.725], [-1.326, 4.785, 16.542], [-6.364, 1.871, 16.527], [-6.342, 4.738, 16.529], [-16.323, 4.782, 16.566], [-16.331, 1.956, 16.585], [-11.338, 4.772, 16.58], [-1.337, 1.94, 16.581], [-11.376, 1.91, 16.62], [-3.84, 3.324, 17.302], [-8.862, 3.306, 17.35], [-13.854, 3.321, 17.39], [-18.86, 3.342, 17.425], [-3.861, 0.483, 17.317], [-8.872, 0.455, 17.378], [-13.869, 0.48, 17.372], [-18.868, 0.507, 17.401], [-5.088, 1.906, 18.244], [-10.096, 1.9, 18.294], [-15.108, 1.91, 18.297], [-0.089, 1.912, 18.294], [-2.607, 4.752, 18.25], [-7.596, 4.729, 18.26], [-12.618, 4.755, 18.288], [-17.609, 4.774, 18.295], [-1.334, 0.469, 19.168], [-6.335, 0.466, 19.146], [-11.356, 0.474, 19.18], [-16.369, 0.496, 19.194], [-1.357, 3.332, 19.182], [-6.343, 3.309, 19.159], [-11.369, 3.323, 19.176], [-16.378, 3.336, 19.18], [-3.839, 4.766, 19.974], [-8.838, 4.755, 19.982], [-13.872, 4.773, 20.001], [-18.885, 4.764, 20.016], [-3.827, 1.917, 19.954], [-8.837, 1.911, 19.979], [-13.858, 1.929, 19.987], [-18.894, 1.924, 20.003], [-2.583, 0.494, 20.879], [-7.586, 0.481, 20.87], [-12.613, 0.495, 20.884], [-17.642, 0.498, 20.9], [-5.076, 3.329, 20.87], [-10.098, 3.335, 20.875], [-15.13, 3.348, 20.887], [-0.093, 3.341, 20.898], [-1.34, 1.922, 21.8], [-6.33, 1.907, 21.755], [-11.351, 1.914, 21.76], [-16.385, 1.925, 21.772], [-1.32, 4.781, 21.799], [-6.331, 4.755, 21.77], [-11.341, 4.769, 21.778], [-16.383, 4.774, 21.797], [-3.818, 3.317, 22.587], [-8.841, 3.317, 22.583], [-13.865, 3.338, 22.582], [-18.894, 3.335, 22.619], [-3.836, 0.462, 22.588], [-8.86, 0.475, 22.579], [-13.882, 0.493, 22.584], [-18.91, 0.498, 22.61], [-5.084, 1.89, 23.474], [-10.096, 1.904, 23.484], [-15.122, 1.924, 23.48], [-0.096, 1.923, 23.534], [-2.559, 4.753, 23.501], [-7.594, 4.746, 23.474], [-12.604, 4.76, 23.458], [-17.654, 4.767, 23.508], [-1.316, 0.485, 24.457], [-6.343, 0.465, 24.386], [-11.358, 0.482, 24.362], [-16.381, 0.502, 24.366], [-1.333, 3.343, 24.466], [-6.346, 3.31, 24.366], [-11.353, 3.334, 24.373], [-16.369, 3.358, 24.391]]}, "structure_relaxed_in_r2scan": {"lattice_angstrom": [[0.0, 5.692, 0.0], [-20.059, 0.0, 0.0], [6.86, 2.798, 41.617]], "species": ["Mo", "Mo", "Mo", "Mo", "Mo", "Mo", "Mo", "Mo", "C", "C", "C", "C", "C", "C", "C", "C", "Mo", "Mo", "Mo", "Mo", "Mo", "Mo", "Mo", "Mo", "Mo", "Mo", "Mo", "Mo", "Mo", "Mo", "Mo", "Mo", "P", "P", "P", "P", "In", "P", "In", "P", "P", "In", "In", "P", "P", "Al", "Al", "Al", "Al", "Al", "P", "P", "P", "In", "In", "In", "In", "In", "P", "P", "P", "P", "P", "Al", "P", "Al", "P", "Al", "P", "Al", "P", "Al", "P", "In", "In", "In", "In", "In", "P", "P", "P", "P", "P", "Al", "P", "Al", "P", "Al", "P", "Al", "P", "Al", "P", "In", "In", "In", "In", "In", "P", "P", "P", "P", "P", "Al", "P", "Al", "P", "Al", "P", "Al", "P", "Al", "P", "In", "In", "In", "In", "In", "P", "P", "P", "P", "P", "Al", "P", "Al", "P", "Al", "P", "Al", "P", "Al", "P", "P", "P", "P", "P", "P", "In", "In", "In", "In", "In", "Al", "P", "Al", "P", "P", "P", "Al", "Al", "Al", "P", "In", "In", "P", "In", "P", "P", "In", "In", "P", "P", "P", "P", "Mo", "Mo", "Mo", "Mo", "Mo", "Mo", "Mo", "Mo", "Mo", "Mo", "Mo", "Mo", "Mo", "Mo", "Mo", "Mo", "C", "C", "C", "C", "C", "C", "C", "C", "Mo", "Mo", "Mo", "Mo", "Mo", "Mo", "Mo", "Mo", "Mo", "Mo", "Mo", "Mo", "Mo", "Mo", "Mo", "Mo", "C", "C", "C", "C", "C", "C", "C", "C", "Mo", "Mo", "Mo", "Mo", "Mo", "Mo", "Mo", "Mo", "Mo", "Mo", "Mo", "Mo", "Mo", "Mo", "Mo", "Mo", "C", "C", "C", "C", "C", "C", "C", "C", "Mo", "Mo", "Mo", "Mo", "Mo", "Mo", "Mo", "Mo", "Mo", "Mo", "Mo", "Mo", "Mo", "Mo", "Mo", "Mo", "C", "C", "C", "C", "C", "C", "C", "C", "Mo", "Mo", "Mo", "Mo", "Mo", "Mo", "Mo", "Mo"], "cartesian_positions_angstrom": [[-0.664, 2.023, -16.493], [-10.648, 4.732, -16.47], [-0.619, 4.872, -16.492], [-15.723, 1.986, -16.447], [-10.655, 1.908, -16.411], [-15.661, 4.816, -16.424], [-5.699, 2.048, -16.385], [-5.664, 4.881, -16.368], [-11.91, 0.41, -15.543], [-4.362, 3.482, -15.522], [-14.43, 3.43, -15.491], [-1.843, 0.497, -15.515], [-19.437, 3.509, -15.531], [-6.958, 0.601, -15.441], [-16.974, 0.434, -15.501], [-9.47, 3.341, -15.419], [-3.208, 1.898, -14.861], [-13.089, 1.968, -14.877], [-18.306, 1.897, -14.909], [-8.199, 4.778, -14.615], [-8.257, 1.939, -14.475], [-13.209, 4.811, -14.482], [-3.059, 4.767, -14.538], [-18.175, 4.784, -14.369], [-10.616, 0.397, -13.916], [-0.685, 3.443, -13.955], [-0.502, 0.77, -13.927], [-15.689, 0.595, -13.878], [-15.732, 3.291, -13.86], [-5.625, 0.598, -13.814], [-10.885, 3.212, -13.821], [-5.566, 3.515, -13.796], [-7.243, 4.929, -12.411], [-14.488, 4.762, -12.317], [-4.125, 4.892, -12.349], [-11.821, 4.826, -12.292], [-2.733, 2.379, -12.256], [-9.646, 1.907, -12.267], [-18.217, 2.198, -12.276], [-19.856, 4.84, -12.264], [-16.862, 4.835, -12.262], [-13.619, 2.079, -12.237], [-6.872, 2.218, -11.846], [-9.915, 1.158, -10.168], [-2.081, 1.314, -10.046], [-4.04, 5.68, -10.06], [-7.91, 5.512, -10.05], [0.018, 5.771, -10.05], [-12.013, 5.634, -10.021], [-16.06, 5.712, -10.097], [-13.981, 1.266, -9.909], [-18.05, 1.368, -9.929], [-6.057, 1.213, -9.743], [-10.001, 2.735, -8.107], [-2.025, 2.843, -8.027], [-14.021, 2.903, -8.0], [-6.012, 2.908, -7.921], [-18.065, 2.94, -7.976], [-0.045, 4.434, -8.05], [-4.006, 4.404, -8.033], [-11.956, 4.36, -8.024], [-16.032, 4.436, -8.054], [-8.065, 4.335, -8.008], [-16.047, 0.0, -6.018], [-18.053, 1.294, -6.018], [-12.035, 0.0, -6.018], [-14.041, 1.294, -6.018], [-8.024, 0.0, -6.018], [-10.03, 1.294, -6.018], [-4.012, 0.0, -6.018], [-6.018, 1.294, -6.018], [-20.059, 0.0, -6.018], [-2.006, 1.294, -6.018], [-18.053, 2.846, -4.012], [-14.041, 2.846, -4.012], [-10.03, 2.846, -4.012], [-6.018, 2.846, -4.012], [-2.006, 2.846, -4.012], [-16.047, 4.398, -4.012], [-12.035, 4.398, -4.012], [-8.024, 4.398, -4.012], [-4.012, 4.398, -4.012], [-20.059, 4.398, -4.012], [-16.047, 0.0, -2.006], [-18.053, 1.294, -2.006], [-12.035, 0.0, -2.006], [-14.041, 1.294, -2.006], [-8.024, 0.0, -2.006], [-10.03, 1.294, -2.006], [-4.012, 0.0, -2.006], [-6.018, 1.294, -2.006], [-20.059, 0.0, -2.006], [-2.006, 1.294, -2.006], [-18.053, 2.846, 0.0], [-14.041, 2.846, 0.0], [-10.03, 2.846, 0.0], [-6.018, 2.846, 0.0], [-2.006, 2.846, 0.0], [-16.047, 4.398, 0.0], [-12.035, 4.398, 0.0], [-8.024, 4.398, 0.0], [-4.012, 4.398, 0.0], [-20.059, 4.398, 0.0], [-16.047, 0.0, 2.006], [-18.053, 1.294, 2.006], [-12.035, 0.0, 2.006], [-14.041, 1.294, 2.006], [-8.024, 0.0, 2.006], [-10.03, 1.294, 2.006], [-4.012, 0.0, 2.006], [-6.018, 1.294, 2.006], [-20.059, 0.0, 2.006], [-2.006, 1.294, 2.006], [-18.053, 2.846, 4.012], [-14.041, 2.846, 4.012], [-10.03, 2.846, 4.012], [-6.018, 2.846, 4.012], [-2.006, 2.846, 4.012], [-16.047, 4.398, 4.012], [-12.035, 4.398, 4.012], [-8.024, 4.398, 4.012], [-4.012, 4.398, 4.012], [-20.059, 4.398, 4.012], [-16.047, 0.0, 6.018], [-18.053, 1.294, 6.018], [-12.035, 0.0, 6.018], [-14.041, 1.294, 6.018], [-8.024, 0.0, 6.018], [-10.03, 1.294, 6.018], [-4.012, 0.0, 6.018], [-6.018, 1.294, 6.018], [-20.059, 0.0, 6.018], [-2.006, 1.294, 6.018], [-4.051, 4.26, 7.821], [-20.059, 4.364, 8.024], [-16.057, 4.43, 8.092], [-12.001, 4.425, 8.073], [-8.049, 4.447, 8.068], [-14.034, 2.907, 8.026], [-1.991, 2.84, 7.994], [-6.113, 2.864, 8.004], [-18.039, 2.848, 8.043], [-10.015, 2.838, 8.057], [-4.196, 5.625, 9.664], [-2.123, 1.105, 9.807], [-0.038, 5.635, 10.031], [-14.037, 1.321, 10.003], [-18.113, 1.256, 10.014], [-6.016, 1.406, 10.048], [-12.043, 5.716, 10.116], [-16.037, 5.669, 10.19], [-7.961, 5.71, 10.111], [-9.962, 1.295, 10.092], [-5.098, 4.459, 11.849], [-2.612, 1.957, 12.066], [-5.29, 1.794, 12.328], [-9.478, 2.402, 12.321], [-12.126, 4.769, 12.365], [-15.165, 4.756, 12.372], [-14.012, 2.082, 12.383], [-18.544, 2.036, 12.374], [-19.986, 4.792, 12.39], [-7.84, 4.827, 12.44], [-17.638, 4.77, 12.458], [-2.611, 4.787, 12.69], [-6.549, 3.156, 13.922], [-16.356, 3.293, 13.969], [-1.14, 3.332, 13.962], [-16.336, 0.57, 13.972], [-6.334, 0.363, 13.998], [-11.319, 0.506, 14.085], [-11.529, 3.194, 14.082], [-1.177, 0.533, 14.045], [-13.849, 4.798, 14.478], [-8.893, 4.764, 14.683], [-18.812, 4.774, 14.729], [-3.838, 4.73, 14.77], [-3.909, 1.897, 14.77], [-8.805, 1.918, 14.941], [-13.801, 1.943, 15.037], [-18.855, 1.906, 15.053], [-5.163, 3.32, 15.553], [-15.047, 3.474, 15.619], [-12.599, 0.374, 15.657], [-2.58, 0.513, 15.628], [-7.604, 0.394, 15.661], [-10.118, 3.352, 15.637], [-17.542, 0.45, 15.677], [-0.029, 3.411, 15.718], [-1.311, 4.783, 16.555], [-6.338, 1.862, 16.525], [-6.344, 4.693, 16.57], [-16.308, 4.78, 16.596], [-16.351, 1.967, 16.545], [-11.282, 4.758, 16.601], [-1.337, 1.95, 16.589], [-11.387, 1.934, 16.65], [-3.83, 3.301, 17.324], [-8.819, 3.271, 17.366], [-13.837, 3.312, 17.41], [-18.858, 3.314, 17.427], [-3.838, 0.453, 17.322], [-8.87, 0.428, 17.384], [-13.88, 0.464, 17.389], [-18.871, 0.48, 17.399], [-5.079, 1.876, 18.24], [-10.086, 1.891, 18.293], [-15.128, 1.896, 18.272], [-0.086, 1.891, 18.287], [-2.59, 4.737, 18.248], [-7.596, 4.72, 18.277], [-12.602, 4.748, 18.287], [-17.606, 4.764, 18.282], [-1.339, 0.471, 19.19], [-6.334, 0.458, 19.171], [-11.337, 0.462, 19.194], [-16.366, 0.494, 19.212], [-1.344, 3.318, 19.186], [-6.318, 3.293, 19.162], [-11.385, 3.294, 19.181], [-16.386, 3.315, 19.169], [-3.827, 4.761, 19.977], [-8.84, 4.757, 20.0], [-13.884, 4.789, 19.999], [-18.865, 4.755, 20.007], [-3.817, 1.91, 19.947], [-8.829, 1.907, 19.977], [-13.85, 1.928, 19.963], [-18.895, 1.91, 19.995], [-2.579, 0.489, 20.89], [-7.577, 0.478, 20.882], [-12.603, 0.502, 20.878], [-17.644, 0.491, 20.901], [-5.065, 3.328, 20.871], [-10.094, 3.336, 20.873], [-15.134, 3.344, 20.863], [-0.081, 3.332, 20.896], [-1.331, 1.915, 21.807], [-6.334, 1.914, 21.752], [-11.348, 1.929, 21.761], [-16.379, 1.915, 21.764], [-1.305, 4.77, 21.807], [-6.315, 4.752, 21.791], [-11.334, 4.771, 21.779], [-16.402, 4.751, 21.793], [-3.798, 3.3, 22.564], [-8.832, 3.314, 22.563], [-13.866, 3.341, 22.544], [-18.89, 3.329, 22.6], [-3.826, 0.437, 22.595], [-8.858, 0.452, 22.58], [-13.877, 0.479, 22.564], [-18.902, 0.487, 22.61], [-5.074, 1.884, 23.467], [-10.08, 1.903, 23.482], [-15.12, 1.918, 23.472], [-0.073, 1.906, 23.544], [-2.544, 4.728, 23.502], [-7.594, 4.734, 23.484], [-12.605, 4.749, 23.455], [-17.657, 4.752, 23.519], [-1.305, 0.455, 24.433], [-6.311, 0.442, 24.364], [-11.312, 0.459, 24.36], [-16.37, 0.476, 24.351], [-1.314, 3.31, 24.453], [-6.349, 3.28, 24.36], [-11.371, 3.317, 24.355], [-16.368, 3.338, 24.388]]}}], "notes_on_the_results": {"notes": ["in cell 2 the two interfaces together are rich in the semiconductor's anions, as the search could choose among a face's endings and add atoms; a real contact with fewer to draw on could have another barrier", "the search could add or remove atoms at the chemical potentials given, as if from a reservoir, and the interface energy includes what that gained; had the two crystals been their only source, with pure elements left over or the alloy's proportions shifted, the same cells would give 1.81 J/m², or less if those elements reacted in turn"]}, "run_times": ["structure search with the learned potential PET-MAD, 4 runs (226 to 269 atoms): 614 to 1,300 s each on 16 vCPUs (AMD EPYC, Intel Xeon).", "r²SCAN relaxation in our DFT code (226 atoms): 853 s on 16 vCPUs (AMD EPYC).", "r²SCAN single point in our DFT code (226 atoms): 494 s on 60 vCPUs (AMD EPYC).", "r²SCAN relaxation in our DFT code (269 atoms): 936 s on 60 vCPUs (AMD EPYC).", "r²SCAN single point in our DFT code (269 atoms): 375 s on 60 vCPUs (AMD EPYC)."]}